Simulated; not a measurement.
{"material": "amorphous SiO₂/largely crystalline HfO₂ with an oxide layer of 50% C and 50% Dy", "family": "dipole layers between amorphous silica and largely crystalline hafnia", "design": {"dopant": "Dy", "codopant": "C", "share": 50}, "added_cations_1e14_per_cm2": {"C": 3.63, "Dy": 3.63}, "method": "Learned potentials made this structure. NEP89 quenched the two films, and PET-MAD relaxed them, and then, with every mass set to 25 u, melted the middle of the stack at 5000 K, held it at 3200 K for 4.5 ps, cooled it to 1400 K in 9 ps and then to 100 K, and relaxed it. r²SCAN in our DFT code at 500 eV (PAW, Γ point, dipole correction) then relaxed it for up to 12 steps, towards 0.12 eV/Å. Atoms tagged 0 stayed where the potentials put them, and those tagged 2 moved as one body. The undoped stacks' and crystalline oxides' values were calculated beforehand in our DFT code, with the same PAW files. A threshold shift is the vacuum step of a blank, which is the same stack with a layer of HfO₂, less this stack's. The learned potential is poor for open 4f shells, so it melted Y in place of Dy, and only the DFT relaxation tells the two apart. There Dy is trivalent, with its 4f electrons held in the core, so their levels are left out of the gap. In trials with C alone, no chain of bonds joined the silica to the hafnia in 12 of 16 cells. The shift of such a cell is that of two separate faces with the oxide between them, and not of a bonded gate stack. About half of the carbon was free CO₂.", "check_against_measurements": "This method missed its check: for six elements, differences between mean shifts were 0.32 V off, where 0.25 was allowed and predicting no change gives 0.44. That supports a large change's direction, and not its size. The other quantities are unchecked. No measured shift was compared for C. Measured with Dy alone, in other stacks: about −0.25 V from a 1 nm cap, of which an unknown share reached the interface (Van Elshocht et al., Journal of Vacuum Science and Technology B 27, 209, 2009).", "limits": "There is no silicon channel, gate metal or fixed charge, and the layer was put at the interface by hand. The potentials have no explicit long-range electrostatics. PET-MAD's energies favour large dipoles more than r²SCAN's do, so it probably exaggerates differences between layers. The slab's free faces can set its gap. The melt's height is fixed by an assumed volume for each oxide, which the added thickness mostly repeats.", "note": "This is one small glass. Its step scatters from glass to glass by 0.6 to 1.2 V, depending on the layer, so only the mean of many is a prediction. A state's shares are as our DFT code divides it among the atoms, and another division would give other shares.", "caution": "Some of these results are doubtful; see the notes after them.", "zero_of_the_shifts": "The blank only adds HfO₂ to HfO₂, which should shift nothing, yet its vacuum step lies 0.26 ± 0.05 V from that of the stack with no layer, for an unknown cause. So the zero of these shifts is unsure by about that much, and those from the blank were mostly more negative than the measured ones.", "threshold_shift_of_all_cells_V": {"mean": -0.302, "standard_error": 0.087, "cells": 124, "mean_from_the_stack_with_no_layer": -0.033}, "r2SCAN": {"vacuum_step_hafnia_less_silica_eV": -0.87, "slab_gap_eV": 4.424, "highest_filled_state_shares": {"O": 0.96, "Si": 0.0, "Hf": 0.04, "C": 0.0, "Dy": 0.0}, "lowest_empty_state_shares": {"O": 0.39, "Si": 0.0, "Hf": 0.6, "C": 0.0, "Dy": 0.01}, "threshold_shift_V": -0.137, "largest_force_left_eV_per_angstrom": 0.086, "dopants": {"C": {"effective_coordination_number": 2.45, "oxygen_bond_angstrom": 1.22, "share_of_its_oxygens_on_Si": 0.0, "share_of_its_oxygens_on_Hf": 0.4}, "Dy": {"effective_coordination_number": 5.48, "oxygen_bond_angstrom": 2.265, "share_of_its_oxygens_on_Si": 0.32, "share_of_its_oxygens_on_Hf": 0.63}}, "Si_O_Si_bridges": 45, "oxygens_on_one_Si": 6, "O_O_bonds": 0}, "structure_from_the_learned_potentials": {"cell_angstrom": [10.5, 10.5, 30.0], "elements": "O Si O Si O O O O O O Si O Si O O O O Si O Si O O O Si O O Si O O O O Si Si Si O O Si O Si O O O O O O O Si Si Si O Si O Si Si O Si O O O O Si O Si Si O O O O O O Si O O Hf O O Hf Hf Hf Hf O Hf O O Hf O Hf Hf Hf Hf O Hf O O O Hf O O Hf Hf O O O O O O O O O O O Hf Hf O O O O O Hf O Hf Hf O Hf Hf O O O Hf O O O O O O O Hf O O O O O O O O O C C O Dy Dy O Dy Dy O O C O O O O O O C O O", "tags": "0111001110100100101001000110011000001110001100011101000001111011111110112112122221121222211112211221122221221212112122212112111222211211111212111111111111111111111111", "positions_angstrom": [[3.092, 1.121, 7.744], [1.898, 6.718, 11.333], [5.473, 5.814, 9.716], [6.973, 10.194, 11.116], [2.183, 6.984, 5.953], [3.866, 6.94, 7.993], [1.839, 1.991, 10.036], [0.402, 6.471, 10.71], [3.521, 3.174, 11.742], [9.058, 6.115, 8.662], [7.007, 2.95, 11.686], [5.565, 9.463, 7.586], [1.804, 0.98, 8.709], [2.106, 6.066, 12.75], [3.583, 2.873, 5.93], [0.832, 9.074, 6.591], [10.428, 4.22, 9.379], [8.568, 6.41, 7.152], [1.962, 10.001, 9.406], [7.041, 9.083, 8.147], [3.903, 4.361, 8.227], [0.53, 10.292, 11.586], [1.005, 6.893, 8.264], [4.42, 4.039, 6.713], [9.868, 6.897, 6.262], [6.196, 9.221, 12.192], [9.715, 0.683, 11.569], [9.535, 0.22, 5.583], [8.294, 2.97, 8.212], [5.501, 2.825, 18.728], [5.056, 6.63, 12.262], [8.001, 0.454, 6.116], [0.483, 0.132, 6.318], [3.167, 1.306, 6.139], [6.786, 10.088, 5.378], [8.024, 4.979, 6.529], [1.215, 2.959, 14.497], [7.299, 6.728, 11.583], [6.038, 5.749, 11.204], [7.524, 7.674, 7.393], [7.779, 2.079, 5.937], [0.487, 0.898, 7.765], [6.822, 9.342, 9.732], [6.614, 1.361, 11.295], [7.997, 10.326, 7.645], [5.934, 3.531, 6.919], [3.774, 6.914, 6.349], [9.177, 3.161, 9.585], [2.483, 2.0, 11.628], [2.283, 8.301, 11.37], [7.532, 3.424, 6.861], [6.747, 7.518, 14.178], [3.947, 5.738, 9.1], [5.308, 9.598, 5.988], [4.627, 8.132, 5.637], [0.841, 7.464, 6.74], [4.285, 0.281, 5.571], [9.647, 1.769, 10.333], [8.538, 10.102, 11.407], [2.996, 0.42, 11.708], [8.914, 2.516, 13.975], [4.343, 5.45, 5.885], [0.045, 5.899, 9.249], [6.372, 7.654, 12.644], [8.042, 3.657, 10.658], [0.955, 2.212, 15.96], [1.554, 2.208, 13.052], [2.886, 5.909, 10.271], [9.458, 1.323, 13.042], [1.712, 0.873, 5.506], [1.979, 9.833, 11.016], [5.916, 4.207, 11.772], [3.697, 3.049, 22.615], [6.767, 8.249, 19.026], [6.206, 1.275, 17.391], [8.897, 8.296, 24.57], [9.587, 6.373, 17.281], [10.194, 3.045, 24.198], [2.283, 8.297, 23.097], [4.946, 3.045, 24.2], [6.418, 10.045, 22.808], [6.411, 4.895, 19.177], [5.38, 9.592, 19.718], [8.946, 6.544, 22.612], [6.463, 0.874, 19.53], [8.897, 1.298, 24.57], [10.194, 6.544, 24.198], [10.195, 10.044, 24.199], [7.531, 1.295, 23.094], [1.153, 4.743, 19.282], [2.841, 8.224, 20.878], [3.678, 2.947, 20.47], [7.77, 1.576, 20.83], [8.946, 10.044, 22.613], [3.648, 8.298, 24.573], [6.405, 6.405, 15.859], [4.8, 5.48, 15.032], [3.648, 4.802, 24.574], [2.282, 4.798, 23.098], [3.694, 6.403, 20.418], [4.845, 1.31, 20.647], [0.838, 4.795, 24.62], [3.648, 1.298, 24.572], [8.897, 4.797, 24.571], [1.169, 6.547, 22.809], [4.935, 4.556, 20.502], [8.948, 3.045, 22.612], [6.091, 8.294, 24.618], [7.668, 10.031, 18.651], [6.419, 3.045, 22.809], [8.105, 3.533, 18.576], [4.945, 10.044, 24.199], [9.469, 2.997, 17.065], [7.857, 8.066, 20.83], [6.09, 1.295, 24.621], [0.234, 7.49, 15.854], [1.168, 3.045, 22.811], [1.169, 10.047, 22.81], [7.532, 4.795, 23.094], [7.979, 6.41, 18.756], [2.281, 1.296, 23.098], [9.076, 6.472, 20.541], [6.419, 8.017, 17.038], [7.531, 8.296, 23.095], [3.49, 10.134, 20.416], [0.044, 6.621, 19.127], [0.089, 2.852, 19.157], [3.697, 10.046, 22.614], [4.945, 6.544, 24.198], [6.418, 6.545, 22.808], [3.697, 6.548, 22.614], [7.751, 4.822, 20.891], [10.152, 3.55, 14.261], [0.839, 8.296, 24.622], [10.273, 4.76, 20.809], [8.192, 5.514, 16.169], [9.044, 3.164, 20.454], [2.43, 4.74, 20.966], [2.637, 3.222, 18.68], [0.839, 1.294, 24.622], [5.584, 5.264, 17.446], [6.09, 4.794, 24.62], [5.492, 6.804, 19.682], [9.189, 8.471, 17.04], [7.582, 3.027, 13.207], [2.673, 10.335, 18.665], [5.509, 1.019, 14.383], [2.854, 8.503, 15.998], [2.782, 5.905, 18.674], [8.134, 10.465, 16.554], [3.533, 4.794, 16.718], [9.943, 9.556, 15.272], [1.439, 1.377, 18.029], [3.73, 4.797, 13.169], [4.668, 2.721, 16.63], [9.65, 1.123, 17.586], [10.011, 8.544, 15.983], [6.22, 0.199, 14.799], [2.398, 4.025, 14.838], [0.216, 4.688, 17.315], [8.42, 2.102, 15.488], [2.616, 9.603, 15.734], [2.358, 1.352, 20.958], [5.427, 2.308, 17.504], [4.812, 1.826, 13.95], [3.119, 7.406, 16.262]]}, "structure_after_r2SCAN": {"cell_angstrom": [10.5, 10.5, 30.0], "elements": "O Si O Si O O O O O O Si O Si O O O O Si O Si O O O Si O O Si O O O O Si Si Si O O Si O Si O O O O O O O Si Si Si O Si O Si Si O Si O O O O Si O Si Si O O O O O O Si O O Hf O O Hf Hf Hf Hf O Hf O O Hf O Hf Hf Hf Hf O Hf O O O Hf O O Hf Hf O O O O O O O O O O O Hf Hf O O O O O Hf O Hf Hf O Hf Hf O O O Hf O O O O O O O Hf O O O O O O O O O C C O Dy Dy O Dy Dy O O C O O O O O O C O O", "tags": "0111001110100100101001000110011000001110001100011101000001111011111110112112122221121222211112211221122221221212112122212112111222211211111212111111111111111111111111", "positions_angstrom": [[3.092, 1.121, 7.744], [1.904, 6.645, 11.326], [5.502, 5.791, 9.627], [7.084, 10.133, 11.048], [2.183, 6.984, 5.953], [3.866, 6.94, 7.993], [1.918, 1.962, 10.019], [0.417, 6.387, 10.696], [3.719, 2.965, 11.733], [9.058, 6.115, 8.662], [7.133, 2.881, 11.655], [5.565, 9.463, 7.586], [1.804, 0.98, 8.709], [2.128, 6.03, 12.752], [3.583, 2.873, 5.93], [0.832, 9.074, 6.591], [10.492, 4.194, 9.263], [8.568, 6.41, 7.152], [1.967, 9.958, 9.306], [7.041, 9.083, 8.147], [3.903, 4.361, 8.227], [0.629, 10.197, 11.496], [1.005, 6.893, 8.264], [4.42, 4.039, 6.713], [9.868, 6.897, 6.262], [6.432, 9.133, 12.179], [9.822, 0.578, 11.332], [9.535, 0.22, 5.583], [8.294, 2.97, 8.212], [5.781, 2.282, 18.333], [5.217, 6.578, 12.156], [8.001, 0.454, 6.116], [0.483, 0.132, 6.318], [3.167, 1.306, 6.139], [6.786, 10.088, 5.378], [8.024, 4.979, 6.529], [1.396, 2.65, 14.347], [7.44, 6.646, 11.364], [6.151, 5.687, 11.074], [7.524, 7.674, 7.393], [7.779, 2.079, 5.937], [0.487, 0.898, 7.765], [6.747, 9.289, 9.711], [6.754, 1.288, 11.261], [7.997, 10.326, 7.645], [5.934, 3.531, 6.919], [3.774, 6.914, 6.349], [9.277, 3.105, 9.513], [2.634, 1.848, 11.542], [2.348, 8.198, 11.242], [7.532, 3.424, 6.861], [7.048, 7.244, 13.992], [3.947, 5.738, 9.1], [5.308, 9.598, 5.988], [4.627, 8.132, 5.637], [0.841, 7.464, 6.74], [4.285, 0.281, 5.571], [9.801, 1.672, 10.114], [8.67, 9.993, 11.088], [3.127, 0.269, 11.55], [8.963, 2.272, 13.859], [4.343, 5.45, 5.885], [0.053, 5.874, 9.216], [6.592, 7.534, 12.511], [8.263, 3.551, 10.706], [1.298, 1.763, 15.722], [1.605, 2.0, 12.86], [2.93, 5.794, 10.318], [9.455, 1.229, 12.761], [1.712, 0.873, 5.506], [2.055, 9.726, 10.9], [6.053, 4.14, 11.618], [3.984, 2.442, 22.201], [7.069, 7.686, 18.698], [6.431, 0.662, 17.059], [9.185, 7.688, 24.155], [9.864, 5.844, 16.866], [10.482, 2.437, 23.784], [2.57, 7.69, 22.683], [5.234, 2.438, 23.785], [6.705, 9.438, 22.393], [6.712, 4.32, 18.801], [5.689, 9.008, 19.392], [9.234, 5.936, 22.198], [6.737, 0.291, 19.163], [9.184, 0.69, 24.155], [10.481, 5.937, 23.783], [10.483, 9.436, 23.784], [7.819, 0.687, 22.68], [1.422, 4.184, 18.876], [3.116, 7.627, 20.468], [3.952, 2.364, 20.064], [8.059, 0.993, 20.437], [9.234, 9.436, 22.198], [3.936, 7.69, 24.159], [6.665, 5.939, 15.534], [5.003, 5.114, 14.73], [3.935, 4.194, 24.16], [2.569, 4.19, 22.684], [3.992, 5.814, 20.031], [5.114, 0.737, 20.257], [1.126, 4.188, 24.206], [3.935, 0.691, 24.158], [9.185, 4.189, 24.156], [1.456, 5.939, 22.395], [5.215, 3.971, 20.105], [9.235, 2.438, 22.197], [6.378, 7.687, 24.204], [7.971, 9.47, 18.308], [6.707, 2.437, 22.395], [8.391, 2.944, 18.208], [5.233, 9.437, 23.785], [9.797, 2.41, 16.723], [8.17, 7.479, 20.459], [6.377, 0.687, 24.206], [0.333, 6.905, 15.258], [1.456, 2.438, 22.396], [1.456, 9.44, 22.395], [7.82, 4.187, 22.68], [8.286, 5.839, 18.372], [2.568, 0.689, 22.684], [9.39, 5.899, 20.139], [6.705, 7.51, 16.725], [7.819, 7.688, 22.68], [3.782, 9.529, 19.998], [0.353, 6.071, 18.732], [0.367, 2.27, 18.763], [3.984, 9.439, 22.2], [5.232, 5.937, 23.784], [6.705, 5.937, 22.393], [3.985, 5.94, 22.2], [8.043, 4.234, 20.494], [10.269, 3.166, 14.333], [1.127, 7.688, 24.208], [10.56, 4.18, 20.403], [8.44, 5.05, 15.774], [9.327, 2.58, 20.064], [2.71, 4.145, 20.557], [2.925, 2.653, 18.264], [1.127, 0.687, 24.208], [5.895, 4.731, 17.077], [6.377, 4.186, 24.206], [5.793, 6.223, 19.319], [9.55, 7.97, 16.67], [7.652, 2.967, 13.202], [3.062, 9.727, 18.212], [5.617, 0.252, 14.186], [2.895, 7.942, 15.591], [3.077, 5.33, 18.287], [8.375, 9.89, 16.205], [3.844, 4.226, 16.437], [9.934, 8.938, 14.713], [1.729, 0.767, 17.73], [3.792, 4.731, 12.965], [5.012, 2.191, 16.217], [9.995, 0.502, 17.154], [10.149, 7.969, 15.464], [6.402, -0.455, 14.685], [2.547, 3.758, 14.603], [0.466, 4.157, 16.96], [8.516, 1.608, 15.274], [2.638, 9.014, 15.233], [2.615, 0.747, 20.492], [5.718, 1.743, 17.12], [4.845, 0.938, 13.68], [3.177, 6.876, 15.955]]}, "notes_on_the_results": {"known_limit": "Where our DFT code holds a lanthanide's 4f shell in the core, it uses pslibrary's PAW files with an added f projector. That projector was set by agreement with VASP, so a repeat in VASP isn't wholly independent. "}, "run_times": ["melt and quench of 2 cells with the learned potential PET-MAD, 64 runs (166 atoms): 3,417 to 6,874 s each on 4 vCPUs (AMD EPYC, Intel Xeon).", "r²SCAN relaxation in our DFT code, 124 runs (166 atoms): 164 to 922 s each on 16 vCPUs (AMD EPYC, Intel Xeon).", "HSE06 single point in our DFT code, 4 runs (166 atoms): 474 to 797 s each on 16 vCPUs (AMD EPYC, Intel Xeon)."]}